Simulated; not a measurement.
{"formula": "Ta6FeIn", "space_group": "Pm-3", "property": "Bader charges", "method": {"name": "r²SCAN, with Bader's analysis of the density", "program": "our DFT code", "known_error": "In our tests on over 100 crystals, our DFT code's and VASP's mean charges of an element differed by 0.01 e in the median, and by about 0.3 e at most, in perchlorates, where our DFT code's match a calculation with all the electrons."}, "notes": ["A Bader charge is not an oxidation state: in a salt it's usually smaller, and in an alloy it also counts how the atoms share the space.", "Our own script averages the atoms' charges, and gives any maximum of the density on a bond between two like atoms of a non-metal or metalloid to those atoms.", "Electrons between the atoms, as in an electride, count as an atom's unless the density has a maximum there.", "The values leave out spin–orbit coupling.", "The remaining notes are on the crystal's structure and ground state.", "r²SCAN puts the magnetic metals Cr, Fe and Co too low in energy beside many of their compounds, so one that has been made can seem unstable, most of all where that element is among its competing phases.", "r²SCAN can give a metal moments that are too large, or that the real one lacks, and can choose the wrong order."], "values": {"mean_charges_e": {"Ta": 0.24, "Fe": -0.65, "In": -0.81}, "mean_basin_volumes_Å3": {"Ta": 17.6, "Fe": 15.6, "In": 19.4}}, "structure": {"cell": {"a": 5.199}, "sites": [["Ta", "6f", 0.2434, 0, 0.5], ["Fe", "1a", 0, 0, 0], ["In", "1b", 0.5, 0.5, 0.5]], "relaxed_in": "r²SCAN", "starting_structure": "a guess, made by putting other elements into a structure that a learned potential had relaxed, and scaling its cell"}, "ground_state": {"method": "r²SCAN", "program": "our DFT code", "energy_above_hull_meV_per_atom": 96, "magnetic_order": "antiferromagnetic"}, "run_times": {"this_property": ["Our DFT code, r²SCAN single point with Bader charges (16 atoms, 7×7×7 k-mesh, spin-polarised): 21 s on 16 vCPUs (AMD EPYC)."]}}